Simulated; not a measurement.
{"material": "amorphous Sn₆₀Zn₃₃Al₇ oxide", "nominal_atomic_percent": {"Al": 2.66, "O": 62.05, "Sn": 22.77, "Zn": 12.52}, "how_its_cells_were_made": "The learned potential PET-MAD-S 1.6 cooled 6 melts of about 100 atoms (starting temperature 3000 to 3600 K) at 66 to 240 K/ps, with its pressure corrected to DFT's, to 45% of their starting temperature, and then to 300 K in a few ps. VASP, in r²SCAN+rVV10 without spin, then relaxed each glass's atoms and volume at 0 K. Springs kept the hot anions from pairing. So fast a quench leaves more disorder than a real glass has, and the composition may really crystallise or unmix.", "cell": "Number 1 of 6. One cell's values scatter about the glass's.", "atoms_in_the_cell": {"Al": 2, "O": 62, "Sn": 23, "Zn": 13}, "structure": {"method": "A learned potential's quench, last relaxed in r²SCAN+rVV10 by our DFT code.", "cubic_cell_side_angstrom": 10.647, "positions_angstrom": {"Al": [[4.95, 0.26, 2.4], [3.19, 6.08, 6.92]], "O": [[1.98, 8.83, 5.54], [2.46, 3.73, 4.96], [3.03, 4.55, 7.82], [1.53, 5.96, 10.43], [1.21, 8.12, 3.11], [1.34, 5.93, 6.6], [6.13, 9.67, 1.53], [7.4, 5.06, 5.85], [7.02, 6.8, 9.22], [1.41, 8.76, 0.25], [5.39, 8.09, 4.39], [9.56, 3.31, 0.76], [7.87, 8.09, 3.92], [3.84, 10.61, 5.57], [5.78, 3.24, 8.29], [9.28, 10.43, 4.22], [6.8, 4.02, 0.56], [10.09, 4.31, 6.26], [6.18, 0.15, 3.79], [7.63, 7.7, 6.65], [3.22, 6.46, 5.12], [7.57, 3.32, 3.13], [6.69, 6.65, 1.83], [10.06, 7.38, 5.39], [5.44, 5.31, 4.06], [8.41, 4.49, 8.81], [0.14, 1.83, 7.0], [0.34, 3.76, 8.79], [4.21, 4.02, 2.18], [1.45, 0.81, 4.61], [4.61, 8.44, 10.49], [9.91, 6.04, 1.12], [8.99, 0.82, 1.77], [7.3, 10.42, 6.28], [1.42, 3.02, 1.61], [3.13, 2.95, 10.12], [9.28, 5.43, 3.51], [3.61, 1.37, 3.14], [6.74, 1.2, 10.06], [9.05, 8.76, 1.64], [0.72, 0.76, 10.17], [9.55, 9.45, 7.26], [5.13, 2.52, 5.29], [4.0, 0.09, 8.78], [10.25, 3.03, 3.76], [3.61, 6.67, 2.17], [1.41, 5.5, 3.21], [2.74, 2.01, 7.07], [1.49, 9.69, 8.3], [10.01, 6.96, 8.68], [5.88, 1.76, 1.86], [5.07, 6.15, 7.05], [3.02, 7.5, 8.11], [0.95, 0.03, 2.21], [9.48, 9.58, 9.69], [4.95, 8.79, 7.08], [3.9, 0.49, 0.76], [6.75, 9.37, 8.94], [8.01, 2.58, 6.12], [3.9, 9.45, 2.78], [8.91, 1.41, 8.77], [4.78, 5.7, 9.8]], "Sn": [[3.38, 2.43, 1.38], [8.39, 8.21, 8.59], [10.62, 4.4, 2.21], [2.18, 9.78, 3.71], [6.51, 4.75, 9.4], [5.12, 7.45, 8.75], [3.45, 5.14, 3.63], [8.61, 6.99, 2.38], [1.45, 3.66, 6.94], [5.11, 7.92, 2.01], [10.42, 9.89, 0.75], [7.69, 2.27, 0.98], [3.24, 1.89, 5.11], [5.48, 10.31, 10.25], [1.26, 7.0, 4.8], [9.24, 3.05, 7.7], [3.08, 9.5, 7.18], [6.22, 6.6, 5.45], [8.8, 8.98, 5.5], [10.44, 1.13, 3.41], [10.53, 0.25, 8.29], [5.67, 9.79, 5.43], [8.66, 3.95, 4.74]], "Zn": [[2.99, 4.9, 9.8], [6.21, 3.53, 6.47], [10.0, 6.17, 6.92], [6.16, 4.7, 2.29], [1.28, 7.59, 9.23], [1.81, 7.1, 1.41], [4.04, 2.33, 8.49], [7.83, 9.98, 2.74], [6.22, 2.16, 3.82], [2.49, 10.33, 10.16], [7.34, 0.49, 8.13], [0.63, 2.68, 10.44], [10.12, 5.32, 9.89]]}}, "density": {"method": "The volume that VASP's r²SCAN+rVV10 gave after the learned potential's quench.", "known_error": "It was 4% from the measured density (root mean square) in 45 oxide glasses and dense films.", "g_per_cm3": 6.37}, "thermal_conductivity": {"method": "Calculated by the harmonic theory of Allen and Feldman, in r²SCAN+rVV10 without spin, by our plane-wave PAW DFT code. That relaxed the cell's atoms again at its volume, to 0.003 eV/Å, and found its force constants by perturbation theory, at 500 eV and Γ. They were interpolated to 4×4×4 wavevectors, with the long-ranged forces of the Born charges. A mode's diffusivity sums its couplings to the others by the heat flux, and we gave that sum's delta function a Gaussian's standard deviation of 1.1 meV, which is four spacings of the lower half of the modes. The modes have Bose–Einstein statistics, and the structure is frozen at every temperature. Anharmonicity, the long free paths of sound waves, any electrons' heat and a film's interfaces are left out.", "known_error": "It usually reads low, and it failed its check on films. For about 55 bulk oxide glasses at room temperature, it gave a median 0.8 of the measured value, and 0.65 to 1.1 for eight in ten. About a quarter of those were measured as diffusivities, which we multiplied by our own heat capacities. For 19 oxide and nitride films the median was 0.8 too, but that range was 0.5 to 1.6, and it predicted the changes between one laboratory's films no better than assuming none. In–Zn and In–Ga–Zn oxides read 0.45 to 0.75, and no oxide of Hf or Zr could be checked. Other temperatures are nearly unchecked, and the cold values can be much lower still, as Si₃N₄'s was at 100 K.", "at_300_k_w_per_m_k": 0.842, "along_x_y_and_z_at_300_k_w_per_m_k": [0.825, 0.889, 0.813], "by_temperature_w_per_m_k": {"100 K": 0.451, "150 K": 0.605, "200 K": 0.714, "250 K": 0.789, "300 K": 0.842, "400 K": 0.907, "500 K": 0.943, "600 K": 0.964}}, "dielectric_response": {"method": "Perturbation theory in r²SCAN+rVV10 by our DFT code, on a shifted 2×2×2 mesh, with the ions' part from the harmonic modes at Γ. One soft mode can dominate that part in a cell.", "known_error": "These weren't themselves checked against measurements. In 356 oxide cells both constants were a median 2% above those of a method in VASP, whose static constant erred by about 25% against measured oxides. That one was 1.6 to 1.8 times too high for five of nine films with much La or Zr, and only 0.4 to 0.6 of the four highest measured constants, those of Nb₂O₅, SrTa₂O₆, LaLuO₃ and a bismuth borate.", "electronic_dielectric_constant": 4.32, "static_dielectric_constant": 16.8, "mean_born_charges_e": {"Al": 2.89, "O": -2.09, "Sn": 4.11, "Zn": 2.25}}, "notes_on_the_results": {"remarks": ["1 of the 6 melts showed Bragg peaks at first, and ended amorphous only when cooled again, faster."]}, "run_times": ["r²SCAN+rVV10 relaxation, perturbation theory with a field and Allen–Feldman sums in our DFT code (100 atoms): 687 s on 16 vCPUs (AMD EPYC)."]}